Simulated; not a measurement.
{"fragment": "IrCl(CO)3", "formula": "IrC3O3Cl", "face": "IrSi(011)", "about": "Part of a network of reactions for the thermal atomic layer deposition of IrSi on itself. The slab was cut from the crystal at rev-vdW-DF2's lattice (a = 5.556, b = 3.295, c = 6.265 Å), and is 7.4 Å thick, with its lowest 50% of atoms held and Si outermost. In rev-vdW-DF2 it had the lowest surface energy, by only 1 to 3%, of 38 endings of 9 low-index faces that aren't polar, each in its smallest cell, at chemical potentials midway between those of the film's equilibria with its two neighbouring solids. In rev-vdW-DF2's tests of this slab with Cl, CO and an adatom, a finer k-mesh than the energies' moved an energy of adsorption by up to 0.03 eV (1.6%), and more held layers by 0.07 eV (4.1%), where the percentages are of those energies' mean size.", "method": "Plane-wave PAW DFT. rev-vdW-DF2 made the structures and vibrations, from starts that learned potentials proposed, and r²SCAN+rVV10, optB88-vdW and RPBE are single points on those structures. optB88-vdW is close kin to rev-vdW-DF2, so their agreement shows little, and RPBE has no dispersion, so it binds large fragments too weakly. A star marks what is adsorbed. Each fragment is alone in its cell on a clean face, where a film that grows is crowded and rough. Energies are electronic, with no zero-point energy unless they say so. The slab is Ir48Si48, with its lowest 48 atoms held, in a cell of 1.57 nm² by 25 Å, with a dipole correction. Its k-mesh is 2×2 shifted for structures and 2×2 shifted for energies, which are extrapolated from a Gaussian smearing of 0.2 eV. Each energy had a search for lower electronic states. rev-vdW-DF2's also tested for a magnet, and the other methods have spin only where it found one. Free molecules and solids were relaxed in rev-vdW-DF2 too, in cells and meshes of their own, and each method has one cutoff for them and the slab. Atoms count as bonded within 1.22 times the sum of their covalent radii plus 0.1 Å, and hollows of different stacking aren't told apart. Wavenumbers are with the slab held still, so by the reduced mass the stretch of a bond to one of its atoms is too low, by up to about half where that atom is much the lighter.", "search": "The learned potential PET-MAD relaxed 112 starts, which were made by bringing the free molecule down onto the face, and as that could put its centre on the slab, 72 more that were docked. It then tried 96 changes to the lowest. Another learned potential relaxed 144 more starts. DFT relaxed 5 of the proposed structures.", "known_errors": ["Against 9 binding energies of H, O and small molecules on Ru, Rh and Ir, derived from measurements, the mean absolute error was 0.33 eV (29% of the mean size) in rev-vdW-DF2, 0.49 (43%) in r²SCAN+rVV10, 0.33 (29%) in optB88-vdW and 0.29 (25%) in RPBE. In rev-vdW-DF2, all of them were too strong. RPBE's error is mostly that of NH₃ and two alkanes, which it binds too weakly or not at all. In rev-vdW-DF2, 7 differences between them of over 0.2 eV (0.61 on average) were 25% off, and 100% had the right sign. So rev-vdW-DF2 missed our pass mark (0.2 eV and 25%, with differences under 50% off and 85% right in sign). Trends between faces are barely tested. No measured case had a halogen, a precursor or a large ligand, or was on Mo or a compound.", "In all 26 whole reactions that were checked against tabulated enthalpies (of metal halides, carbonyls and RuO₄), all four methods put the way from the gaseous precursor to the film too far uphill, by a mean 1.6 to 1.9 eV a molecule (47% to 57% of the mean size). Their spread doesn't show this error, and how it's shared among the steps is unknown.", "A random 75 early fragments were searched again, about three times as hard and from another seed. In rev-vdW-DF2 that found a state over 0.1 eV lower (3% of a mean formation energy) in 6 of them, by at most 0.8 eV. The larger ones among them had had about 50 to 65 starts on PET-MAD, where later ones have 112."], "first_starts_that_became_something_else_on_PET-MAD": {"Ir(CO)3* + Cl*": 22, "IrCl(CO)2* + CO*": 14, "Ir(CO)2* + CO* + Cl*": 2}, "adsorption_energy_eV": {"reaction": "IrCl(CO)3(g) → IrCl(CO)3*", "rev-vdW-DF2": -2.97, "r²SCAN+rVV10": -3.44, "optB88-vdW": -2.88, "RPBE": -1.57, "range": "1.87 eV, 69% of their mean size (0.56 eV without RPBE)", "signs": "agree"}, "formation_energy_eV": {"reaction": "Ir(solid) + 3 CH4(g) + 3 H2O(g) + HCl(g) → IrCl(CO)3* + 9.5 H2(g)", "rev-vdW-DF2": 3.36, "r²SCAN+rVV10": 3.75, "optB88-vdW": 3.04, "RPBE": 4.54, "range": "1.50 eV, 41% of their mean size (0.71 eV without RPBE)", "signs": "agree"}, "desorption": {"about": "Whole, by detailed balance with an ideal gas, assuming that every collision sticks with no barrier, on 15 sites a nm². It may react sooner. The adsorbate's atoms vibrate harmonically on a rigid slab, with imaginary modes and those under 50 cm⁻¹ raised to that, which understates the entropy of what is loosely bound.", "°C": [200, 300, 400], "rev-vdW-DF2_zero_point_change_on_adsorbing_eV": -0.01, "free_energy_of_adsorption_at_10_Pa_eV": {"rev-vdW-DF2": [-1.55, -1.27, -0.99], "r²SCAN+rVV10": [-2.03, -1.74, -1.46], "optB88-vdW": [-1.47, -1.18, -0.9], "RPBE": [-0.16, 0.12, 0.4]}, "log10_rate_constant_per_s": {"rev-vdW-DF2": [-12.9, -7.5, -3.8], "r²SCAN+rVV10": [-17.9, -11.7, -7.3], "optB88-vdW": [-12.0, -6.8, -3.2], "RPBE": [1.9, 4.7, 6.6], "range": [19.8, 16.4, 13.9], "range_without_RPBE": [5.9, 4.9, 4.1]}}, "in_rev-vdW-DF2": {"bonded": "Ir to 2 Ir and 1 Si; C to 1 Ir; Cl to 1 Si", "bonds_to_the_slab_Å": {"Ir1–Si(s)": [2.31], "Ir1–Ir(s)": [2.85, 2.86], "C4–Ir(s)": [1.99], "Cl8–Si(s)": [2.18]}, "own_bonds_Å": {"Ir1–C2": 1.88, "C2–O3": 1.15, "Ir1–C4": 2.19, "C4–O5": 1.18, "Ir1–C6": 1.93, "C6–O7": 1.15, "Ir1–Cl8": 2.73}, "bader_charge_e": -1.12, "bader_charges_e": {"Ir1": 0.09, "C2": 0.99, "O3": -1.09, "C4": 0.79, "O5": -1.09, "C6": 0.95, "O7": -1.1, "Cl8": -0.65}, "work_function_eV": {"clean": 4.95, "with_it": 5.15}, "d_band_centre_of_the_bonded_atoms_when_clean_eV": -2.11, "largest_move_of_a_slab_atom_Å": 0.4, "wavenumbers_cm-1": "40 51 57 72 83 89 97 99 135 148 220 272 333 354 394 438 454 470 496 502 539 1783 1986 2035", "poses_and_their_eV_above_it_on_the_structures_mesh": [["Ir to 2 Ir and 1 Si; C to 1 Ir; Cl to 1 Si", 0.0], ["Ir to 2 Ir; C to 1 Ir and 1 Si; O to 1 Si; Cl to 1 Si", 0.4]], "structure_Å": "Ir1 0.00 0.00 1.92; C2 -1.12 -0.22 3.42; O3 -1.83 -0.44 4.29; C4 -1.12 1.83 1.48; O5 -1.60 2.64 2.19; C6 1.23 -1.46 2.21; O7 1.90 -2.31 2.61; Cl8 2.02 1.79 2.34; Ir(s) -0.72 1.46 -0.43; Ir(s) 1.33 -0.51 -0.55; Si(s) -1.03 -1.02 0.12; Si(s) 1.71 1.78 0.19"}, "doubts": ["Some of these results are doubtful; see the notes after them."], "notes_on_the_results": {"doubts": ["In DFT 3 of its 5 starts didn't stay whole, and the lowest of those became IrCl(CO)2* + CO*, so this minimum may be a high and short-lived one, whose energy is no guide to how strongly the face binds it."]}, "run_times": ["a search for a fragment's poses with the learned potential PET-MAD (104 atoms): 1,069 s on 16 vCPUs (AMD EPYC).", "relaxations with a learned potential, and not DFT (104 atoms): 39 s on one shared H100.", "rev-vdW-DF2 relaxation of a slab, 6 runs (96 to 104 atoms): 55 to 667 s each on 16 vCPUs (AMD EPYC).", "rev-vdW-DF2 single point on a slab, with a search for lower electronic states, 3 runs (96 to 104 atoms): 29 to 301 s each on 16 vCPUs (AMD EPYC).", "r²SCAN+rVV10 single point on a slab, with a search for lower electronic states, 2 runs (96 to 104 atoms): 116 to 184 s each on 16 vCPUs (AMD EPYC).", "optB88-vdW single point on a slab, with a search for lower electronic states, 2 runs (96 to 104 atoms): 31 to 82 s each on 16 vCPUs (AMD EPYC, Intel Xeon).", "RPBE single point on a slab, with a search for lower electronic states, 2 runs (96 to 104 atoms): 21 to 57 s each on 16 vCPUs (AMD EPYC, Intel Xeon).", "rev-vdW-DF2 force constants of an adsorbate by finite differences in the DFT code, 2 runs (104 atoms): 588 to 1,172 s each on 16 vCPUs (AMD EPYC, Intel Xeon)."]}